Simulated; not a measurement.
{"formula": "BaSnF6", "space_group": "R-3", "property": "point defect", "of": {"defect": "Ni on Sn's site"}, "method": {"name": "DD-RSH-CAM supercell at one k-point, with the atoms held where r²SCAN left them after a search in PBEsol, and corrected for its size", "program": "VASP 6.6.1, with our DFT code for the band gap and the permittivities, and pydefect 0.10.1 for the correction", "known_error": "Only four levels of V to Ni in semiconductors were checked, which were 0.5 eV from measured ones on average and up to 1.2."}, "notes": ["Charges from +2 to −4 were calculated, in a supercell of 64 atoms whose images lie 9.9 Å apart. There, at one mean-value k-point, away from Γ, VASP relaxed 34 defect structures with PBEsol, and then, with r²SCAN, the best at each charge that the defect held. A relaxation stops, often at its first step in the second functional, once it is predicted to gain under 4 meV more in the first or 8 meV in the second, and that gain is counted. One that runs out of steps may have up to 50 meV left. The size correction (after Kumagai and Oba) uses a static permittivity of 8.5 to 8.6 by axis.", "Where Ni has a partly filled d or f shell, its levels are less sure, since its structures and spins come from semilocal functionals, and a hybrid too can misplace such a shell.", "Only the nearest neighbours are listed, so longer bonds may be left out.", "The remaining notes are on the crystal's structure and ground state.", "The gap of a halide in r²SCAN is typically 25 to 35% too narrow, by our tests."], "caution": "Some of these results are doubtful; see the notes after them.", "values": {"host_band_gap_eV": 11.79, "stable_charges": [1, 0, -1, -2, -4], "transition_levels": [{"charges": "+1/0", "above_valence_band_eV": 2.84, "below_conduction_band_eV": 8.96}, {"charges": "0/-1", "above_valence_band_eV": 4.25, "below_conduction_band_eV": 7.55}, {"charges": "-1/-2", "above_valence_band_eV": 5.99, "below_conduction_band_eV": 5.8}, {"charges": "-2/-4", "above_valence_band_eV": 10.17, "below_conduction_band_eV": 1.62}]}, "structure": {"cell": {"a": 7.407, "c": 7.383}, "sites": [["Ba", "3a", 0, 0, 0], ["Sn", "3b", 0, 0, 0.5], ["F", "18f", 0.0669, 0.2346, 0.6657]], "relaxed_in": "r²SCAN", "starting_structure": "a calculated one from the Materials Project"}, "ground_state": {"method": "r²SCAN", "program": "our DFT code", "energy_above_hull_meV_per_atom": 0, "magnetic_order": "none"}, "notes_on_the_results": {"notes": ["VASP then ran DD-RSH-CAM on six of the defect's structures and on the perfect cell, with the atoms held. Those are the states that were stable in r²SCAN or might become so, with any other spin that lay lowest in PBEsol but that neither of the two could hold, and the hybrid hasn't tested any other charge. The valence-band top is the perfect cell's highest level, moved by r²SCAN's step from its k-point to the true top, and the gap of 11.8 eV is DD-RSH-CAM's by our DFT code. These values leave out spin–orbit coupling, which hardly changes the ground state's gap. DD-RSH-CAM's share of exact exchange falls from 100% at short range to 43% at long range, which is the inverse of the crystal's electronic permittivity, and is half way between at 0.3 Å.", "As the Fermi level rises through the gap, the defect's charge goes from +1 to 0, then −1, then −2, then −4. (+1/0) lies 2.84 eV above the valence-band top and 8.96 eV below the conduction-band bottom. (0/−1) lies 4.25 eV above the valence-band top and 7.55 eV below the conduction-band bottom. (−1/−2) lies 5.99 eV above the valence-band top and 5.80 eV below the conduction-band bottom. (−2/−4) lies 10.17 eV above the valence-band top and 1.62 eV below the conduction-band bottom. It takes more than one electron at once (negative U), and there the charge −3 lies 0.77 eV higher.", "Counting from the valence-band top, the study from r²SCAN's energies, in HSE06's gap of 7.8 eV, has (+1/0) at 1.18 eV; (0/−1) at 4.04 eV; (−1/−2) at 4.92 eV; (−2/−4) at 7.16 eV. That puts (+1/0) 6.66 eV, (0/−1) 3.81 eV, (−1/−2) 2.92 eV and (−2/−4) 0.69 eV below HSE06's conduction-band bottom.", "At a charge of −2, with two unpaired electrons and 94% of the atoms' spin on one Ni, it has 6 F at 2.02 Å, where Sn had 6 F at 1.97 Å. At a charge of −1, with one unpaired electron and 84% of the atoms' spin on one Ni, it has 6 F at 1.82 to 2.01 Å, where Sn had 6 F at 1.97 Å. At a charge of −4, with two unpaired electrons and 94% of the atoms' spin on one Ni, it has 6 F at 1.98 to 2.04 Å, where Sn had 6 F at 1.97 Å. At a charge of 0, it has 6 F at 1.80 Å, where Sn had 6 F at 1.97 Å. At a charge of +1, with one unpaired electron and 86% of the atoms' spin on one Ni and two F, it has 6 F at 1.77 Å, where Sn had 6 F at 1.97 Å.", "At a charge of +1, DD-RSH-CAM leaves a force of 4.2 eV/Å, net of any in the perfect cell, on an atom, so that state might gain up to some tenths of an eV by relaxing.", "In r²SCAN another spin lay about as low at a charge of −1. The hybrid may not have been run with that spin, so such a charge may be more stable than it seems here.", "In the study in r²SCAN, the last hole at a charge of +1 is bound hardly more deeply, if at all, than one that traps itself in the perfect crystal, which gains 1.67 eV with its self-interaction avoided. So it may belong or pass to the host, and that charge may not be stable. In the study in r²SCAN, the last electron at a charge of −4 is bound hardly more deeply, if at all, than one that traps itself in the perfect crystal, which gains 1.26 eV with its self-interaction avoided. So it may belong or pass to the host, and that charge may not be stable. In our tests on seven alkali halides, DD-RSH-CAM's gap was within 0.45 eV of the measured one in five, and 0.8 and 1.3 eV too wide in the two fluorides. So this gap may be too wide, and levels may lie nearer one edge or both than is given."]}, "run_times": {"this_property": ["Our DFT code, r²SCAN DFPT permittivity and Born charges with their ground state (8 atoms, 81 k-points, further k-points of its own for the field's response): 6 s on 16 vCPUs (AMD EPYC).", "Our DFT code, RPA@r²SCAN dielectric matrix at one q-point with its ground state (8 atoms, 2×2×2 k-mesh, 1,050 empty bands, 150 eV screening cutoff): 13 s on 16 vCPUs (AMD EPYC).", "Our DFT code, DD-RSH-CAM single point (8 atoms, 54 k-points): 15 s on 16 vCPUs (AMD EPYC).", "Our DFT code, r²SCAN single point (8 atoms, 81 k-points): 6 s on 4 vCPUs (AMD EPYC).", "Our DFT code, HSE06 single point (8 atoms, 54 k-points): 15 s on 16 vCPUs (AMD EPYC).", "Our DFT code, r²SCAN single point with band energies (8 atoms, 160 k-points, bands at 4 k-points): 7 s on 4 vCPUs (AMD EPYC).", "Our DFT code, r²SCAN DFPT Γ-point phonons, permittivity and Born charges with their ground state (8 atoms, 81 k-points, further k-points of its own for the field's response): 13 s on 16 vCPUs (AMD EPYC).", "pydefect, finite-size charge corrections, 41 runs: 2 to 5 s each on 4 vCPUs, summing to 97 s.", "Its runs, timed or not, include those on the perfect crystal, and the semilocal search for the defect's structures."]}}